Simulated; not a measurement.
{"formula": "MgZn2Se3", "space_group": "Cc", "property": "point defect", "of": {"defect": "Mg vacancy"}, "method": {"name": "r²SCAN supercell at one k-point, searched from several starting structures in PBEsol, corrected for its size, and set against HSE06's band edges", "program": "VASP 6.6.1, with our DFT code for the band edges and the permittivity, and pydefect 0.10.1 for the correction", "known_error": "This sort of defect wasn't checked systematically, but donors' levels deeper than 0.1 eV were 0.4 eV from measured ones on average, and anion vacancies' 0.6 eV, and localised holes were up to 0.8 eV too deep; formation energies were 0.5 eV off for Schottky and Frenkel pairs, nearly all in halides, and a like calculation of neutral oxygen vacancies was 0.8 eV off."}, "notes": ["Charges from +4 to −2 were calculated, in a supercell of 48 atoms whose images lie 10.8 Å apart. There, at one mean-value k-point, away from Γ, VASP relaxed 43 defect structures with PBEsol, and then, with r²SCAN, the best at each charge that the defect held. A relaxation stops, often at its first step in the second functional, once it is predicted to gain under 4 meV more in the first or 8 meV in the second, and that gain is counted. One that runs out of steps may have up to 50 meV left. The size correction (after Kumagai and Oba) uses a static permittivity of 8.4 to 8.5 by axis.", "At a charge of 0 or above, the vacancy's holes can bond the anions around it in many ways. So further starting structures brought those anions together, or moved one towards the empty site. The most promising new structures, if any, were also relaxed in r²SCAN, and count where it finds them clearly lower. A still lower one isn't ruled out.", "The remaining notes are on the crystal's structure and ground state.", "The gap in r²SCAN is typically 20 to 30% too narrow, by our tests."], "caution": "Some of these results are doubtful; see the notes after them.", "structure": {"cell": {"a": 7.051, "b": 12.238, "c": 7.042, "beta": 109.34}, "sites": [["Mg", "4a", 0, 0.0856, 0], ["Zn", "4a", 0.0007, 0.2527, 0.5005], ["Zn", "4a", 0.0019, 0.4172, 0.0005], ["Se", "4a", 0.37, 0.411, 0.1162], ["Se", "4a", 0.3714, 0.2432, 0.629], ["Se", "4a", 0.3861, 0.0824, 0.1296]], "relaxed_in": "r²SCAN", "starting_structure": "a calculated one from the Alexandria database"}, "values": {"host_band_gap_eV": 2.78, "stable_charges": null, "transition_levels": [{"charges": "0/-1", "above_valence_band_eV": null, "below_conduction_band_eV": null}, {"charges": "-1/-2", "above_valence_band_eV": 1.41, "below_conduction_band_eV": 1.38, "kind": "hole localised at the defect"}], "formation_energy_with_fermi_level_at_valence_band_top_eV": {"+2": 1.15, "0": null, "-1": 2.73, "-2": 4.13}, "formation_energy_with_fermi_level_in_mid_gap_eV": 1.33, "growth_for_these_energies": {"favours_the_defect": "most", "chemical_potentials_from_elements_at_0_K_eV": {"Mg": -2.91}, "in_equilibrium_with": ["the phases into which the crystal would decompose, in its place", "solid MgSe from the Materials Project", "solid MgSe₂ from the Materials Project"]}, "opposite_growth": {"chemical_potentials_from_elements_at_0_K_eV": {"Mg": -1.24}, "in_equilibrium_with": ["the phases into which the crystal would decompose, in its place", "elemental Zn", "solid MgSe from the Materials Project", "solid ZnSe from the Materials Project"], "adds_to_formation_energy_eV": 1.67}, "unpaired_electrons": {"-1": 1, "-2": 0}, "capture_of_a_carrier": {"charge_before": -1, "captures": "electron", "zero_phonon_line_eV": 1.38, "relaxation_energy_eV": 0.42, "mean_phonon_energy_meV": 22, "huang_rhys_factor": 18.7, "classical_barrier_to_nonradiative_capture_eV": 0.55, "emission_peak_if_radiative_eV": 0.96, "emission_width_at_300_K_eV": 0.36}}, "ground_state": {"method": "r²SCAN", "program": "our DFT code", "energy_above_hull_meV_per_atom": 13, "magnetic_order": "none"}, "notes_on_the_results": {"notes": ["Aligned by the mean electrostatic potential, HSE06's valence-band top lies 0.34 eV below r²SCAN's, and its conduction-band bottom 0.14 eV above r²SCAN's, whose gap is 2.31 eV with the supercell's settings. Unless it is said below, a deep level stays put while those edges move, so its depth changes by that edge's shift.", "The level (0/−1) isn't given: a further hole may well be held like the one before it, but this method can't show how deeply. At the level (−1/−2) the hole is localised on a single Se (one with 1 Mg and 2 Zn neighbours). Its energy is taken from the orbital that it empties, in the distorted cell with that orbital filled, since r²SCAN would spread it out, and moves with the valence-band top from r²SCAN to HSE06.", "At a charge of −2, its 4 nearest Se (at first 2.56 Å away) move about 0.15 Å inwards. At a charge of +2, one Se atom nearby moves 3.2 Å, into the empty site, and then has 3 Se at 2.59 Å. At a charge of −1 the defect has the localised hole. 62% of its orbital is on one Se. The Se's 2 bonds to Zn, of 2.39 Å, lengthen by 0.09 Å, and its bond to Mg, of 2.51 Å, lengthens by 0.09 Å. The Se moves 0.28 Å relative to those neighbours.", "These energies put the crystal 13 meV per atom above its competing phases of other formulas, which is within the functional's error, so it is taken as level with them, which narrows the chemical potentials' range or fixes them.", "At a charge of −1 the defect can capture an electron from the conduction-band bottom, which frees 1.38 eV. The atoms then move, by 3.7 amu^½ Å in mass-weighted distance, and give 0.42 eV to phonons, so the emission peaks at 0.96 eV. Of that relaxation, 0.12 eV is the correction for the cell's size, mostly for the ions' polarisation beyond it. The motion and its forces are only those within the cell. By the forces that set off that motion, the phonons' mean energy is 22 meV, and so the Huang–Rhys factor is 19. That makes the band 0.23 eV wide at half its height in the cold, and 0.36 eV at 300 K. The two states' parabolas cross 0.55 eV up, which is the classical barrier to capture without light. Any error in HSE06's gap passes into these energies. Stiff modes rule the phonons' mean energy, so the Huang–Rhys factor is a lower bound. In our tests in GaN, this method's emission peaks were 0.15 to 0.9 eV too low.", "These further numbers aren't settled. A state at a charge of 0 isn't counted, since this method can't put a further, loosely held hole on the same footing as the trapped first one. If it is counted, then by r²SCAN's own states, at +4, +3, +2, +1, 0, −1 and −2, without the trapped one, (+2/0) lies 0.65 eV above the valence-band top, (0/−2) lies 0.85 eV above the valence-band top and the metastable (0/−1) lies 0.90 eV above the valence-band top. A carrier in a wide orbital is counted from its band edge there, and moves with it from r²SCAN to HSE06. The energy of so spread a hole depends on the cell. At its one k-point, the perfect crystal's highest filled level lies 0.07 eV below the valence-band top.", "Whether a charge more positive than 0 is stable isn't known, since that turns on an energy that this method can't give.", "These numbers aren't settled, and are only for information. The charges that came out stable are +2, −1 and −2. With the Fermi level at the valence-band top, the formation energy came out at 2.49 eV at a charge of +1 and 2.61 eV or less at 0. A bound isn't a run's energy, but that of the next charge with a weakly bound carrier added. Counted from the valence-band top, the runs put the level (+2/−1) at 0.53 eV.", "With the Fermi level less than 0.72 eV below the conduction-band bottom its energy is below zero, so it would form until it had pushed the Fermi level back.", "At a charge of +2 it has in effect become Se on Mg's site beside a vacancy of Se. No barrier to that change was calculated, so a plain vacancy may persist, with other levels. Only the nearest neighbours are listed, so longer bonds may be left out. HSE06 often makes so wide a gap too narrow, by a few tenths of an eV or, in the widest, by over 2 eV, so levels may lie further from one edge or both than is given, and one just inside the true gap may be missed. The edges' error also passes into the formation energies of charged states, and of those with a shallow or localised carrier."]}, "run_times": {"this_property": ["Our DFT code, r²SCAN single point (12 atoms, 36 k-points): 13 s on 4 vCPUs (AMD EPYC).", "Our DFT code, HSE06 single point (12 atoms, 36 k-points): 69 s on 16 vCPUs (AMD EPYC).", "Our DFT code, r²SCAN single point with band energies (12 atoms, 4×4×4 k-mesh, bands at 4 k-points): 18 s on 4 vCPUs (AMD EPYC).", "Our DFT code, r²SCAN DFPT Γ-point phonons, permittivity and Born charges with their ground state (12 atoms, 60 k-points, 5×5×5 k-mesh for the density and further k-points of its own for the field's response): 1.8 min on 16 vCPUs (AMD EPYC).", "pydefect, finite-size charge corrections, 43 runs: 2 to 5 s each on 4 vCPUs (AMD EPYC), summing to 2.0 min.", "Its runs, timed or not, include those on the perfect crystal, and any on an element, but not those behind its hull of competing phases."]}}